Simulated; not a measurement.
{"formula": "Ag2PtI5", "space_group": "Cm", "property": "orbital make-up of the electronic states", "method": {"name": "r²SCAN+rVV10, with Löwdin's projections of the states", "program": "our DFT code", "known_error": "In our tests on 61 crystals, our DFT code and VASP agreed within 0.05 eV on a centre and 1 point on a share nine times in ten, but another choice of orbitals often changes a share by 10 to 60% of itself, and typically moves a centre by 0.1 eV, or by 0.3 for an early metal's d and 0.7 for a metal's p."}, "notes": ["Our DFT code projects the states on free atoms' orbitals, made orthogonal by Löwdin's method, and our own script averages over energy, so counts and shares are approximate.", "A shell's centre is the mean energy of the middle 80% of its filled states, over all its element's atoms, and its marks are the means around their 10% and 90% points. Its count includes its share of the bonds, so a formally empty shell has one too.", "Energies are from the Fermi level, and states are counted down to −12 eV, or −17 for I 5p. A shell may have gaps between its marks, so its centre is a mean and needn't be a level. Weight in a distant band can pull a mark far out, and the centre too.", "Densities of states are of both spins, and are converged to about 5%, except beside narrow peaks and in dips. Those at the Fermi level are averaged over about 0.1 eV, so beside a steep edge they take in its tail.", "The rest of the states lies in shells that aren't named, such as most elements' outer s, or in no orbital, as between the atoms. Most metals' empty p shells aren't projected on, so their neighbours' counts and shares take in part of that weight.", "These states are calculated without spin–orbit coupling, which would split I 5p and Pt 5d."], "caution": "The crystal's structure or ground state is in some doubt; see the notes after the results.", "values": {"filled_shells": {"Ag 4d": {"electrons_per_atom": 9.9, "centre_eV": -3.38, "lower_mark_eV": -4.4, "upper_mark_eV": -1.9}, "Pt 5d": {"electrons_per_atom": 8.7, "centre_eV": -3.33, "lower_mark_eV": -5.0, "upper_mark_eV": -1.4}, "I 5p": {"electrons_per_atom": 5.2, "centre_eV": -2.72, "lower_mark_eV": -5.0, "upper_mark_eV": -0.7}}, "states_at_the_fermi_level_per_eV_per_atom": 0.13, "mean_states_per_eV_per_atom_in_ranges_from_the_fermi_level": {"−1.5 to 0 eV": 0.86, "−0.3 to 0 eV": 0.52, "0 to 0.3 eV": 0.079, "0 to 1.5 eV": 0.25}, "shares_at_the_fermi_level_percent": {"I 5p": 68, "Pt 5d": 16, "Ag 4d": 13, "the rest": 4}, "states_at_the_fermi_level_per_eV_per_atom_of_its_element": {"Ag 4d": 0.067, "Pt 5d": 0.16, "I 5p": 0.14}}, "structure": {"cell": {"a": 12.966, "b": 5.94, "c": 9.17, "beta": 134.7}, "sites": [["Ag", "2a", 0, 0, 0], ["Ag", "2a", 0.3822, 0, 0.2094], ["Pt", "2a", 0.5981, 0, 0.8056], ["I", "2a", 0.0969, 0, 0.7975], ["I", "2a", 0.3172, 0, 0.4569], ["I", "2a", 0.5244, 0, 0.015], ["I", "2a", 0.6774, 0, 0.6057], ["I", "2a", 0.8762, 0, 0.1654]], "relaxed_in": "r²SCAN+rVV10", "starting_structure": "a calculated one from the Alexandria database"}, "ground_state": {"method": "r²SCAN+rVV10", "program": "our DFT code", "energy_above_hull_meV_per_atom": 27, "magnetic_order": "none"}, "notes_on_the_results": {"notes": ["Within 1.5 eV of the Fermi level the density of states, per eV and atom and averaged over about 0.1 eV, is highest (1.35) at the lower end of that range. Within 1.5 eV of the Fermi level it is lowest (0.000) at the upper end of that range.", "The remaining notes are on the crystal's structure and ground state.", "The crystal's relaxation began in space group P1 with 8 atoms in the primitive cell, and ended within 0.03 Å of the higher symmetry of space group Cm.", "In our runs, under 1% of the halogen-rich crystals that began from a measured structure were metals without moments. So the real crystal may distort, split its valences or take moments, and have a gap, though HSE06 seldom opened one in such a metal's own structure."]}, "run_times": {"this_property": ["Our DFT code, r²SCAN+rVV10 single point with density of states (8 atoms, 252 k-points, 1,300-point k-mesh for the density of states): 2.9 min on 16 vCPUs (Intel Xeon)."]}}